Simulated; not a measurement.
{"formula": "Tl2B12H12", "space_group": "Fm-3", "property": "dielectric response", "method": {"name": "r²SCAN perturbation theory, at 0 K", "program": "dft", "known_error": "In our tests against measurements, in r²SCAN, electronic permittivities of main-group and closed-shell compounds were typically 4% too high (65 crystals)."}, "notes": ["Harmonic stretches of bonds to H lie several per cent above the real ones.", "The indices and the reflectance, at normal incidence, hold well below the gap and above the vibrations, and the polarisability is by Clausius and Mossotti's relation.", "Tensors have x along a and y in the plane of a and b, and a Born tensor is that of the atom at its site's listed position, with a row for each direction of the field.", "The listed frequencies are harmonic, at Γ and transverse, with each degenerate set given once. Stability away from Γ wasn't calculated.", "The values leave out spin–orbit coupling.", "The remaining notes are on the crystal's structure and ground state.", "The gap in r²SCAN is typically 20 to 30% too narrow, by our tests.", "With spin–orbit coupling a gap in r²SCAN is usually too narrow, so it needn't be nearer the real one than the gap without."], "values": {"static_permittivity": null, "electronic_permittivity": 3.16, "ionic_permittivity": null, "refractive_index": 1.78, "principal_refractive_indices": [1.778, 1.778, 1.778], "birefringence": 0.0, "reflectance_below_the_gap": 0.078, "electronic_polarisability_Å3_per_formula_unit": 30.7, "static_permittivity_tensor": null, "electronic_permittivity_tensor": [[3.16, 0, 0], [0, 3.16, 0], [0, 0, 3.16]], "born_charges_e": [{"site": "Tl", "mean": 1.85}, {"site": "B", "mean": 0.0, "tensor": [[-0.28, 0, 0], [0, 0.06, 0.31], [0, 0.15, 0.24]]}, {"site": "H", "mean": -0.31, "tensor": [[-0.2, 0, 0], [0, -0.29, -0.32], [0, -0.21, -0.44]]}], "infrared_active_frequencies_cm-1": [61, 545, 720, 757, 771, 878, 940, 1075, 2523, 2535], "permittivity_that_each_adds": null, "other_optical_frequencies_cm-1": [36, 116, 554, 592, 594, 684, 691, 767, 774, 778, 785, 894, 941, 947, 959, 964, 976, 979, 2542, 2547, 2578], "highest_polar_longitudinal_frequency_cm-1": 2551}, "structure": {"cell": {"a": 10.707}, "sites": [["Tl", "8c", 0.25, 0.25, 0.25], ["B", "48h", 0, 0.0825, 0.1344], ["H", "48h", 0, 0.1399, 0.2306]], "relaxed_in": "r²SCAN", "starting_structure": "a calculated one from the Materials Project"}, "ground_state": {"method": "r²SCAN", "program": "dft", "energy_above_hull_meV_per_atom": 0, "magnetic_order": "none"}, "notes_on_the_results": {"notes": ["The static permittivity is too unsure to count as a result. It rests on a polar vibration so soft, at 61 cm⁻¹, that a small error in the forces would change it by more than a fifth. As calculated, the static permittivity would be 8.76. The polar vibrations' mean frequency, weighted by what each adds and taken over inverse squares, is only roughly 62 cm⁻¹.", "The lowest optical vibration's kinetic energy is 100% Tl, and the highest one's 91% H.", "The structure's symmetry forbids piezoelectricity."]}, "run_times": {"this_property": ["r²SCAN DFPT Γ-point phonons, permittivity and Born charges with their ground state (26 atoms, 3×3×3 k-mesh, further k-points of its own for the field's response): 20 s on 16 vCPUs (AMD EPYC)."]}}